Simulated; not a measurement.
{"formula": "Ba2Mn3Sb2O2", "space_group": "I4/mmm", "property": "magnetic ground state among collinear orders", "method": {"name": "r²SCAN", "program": "dft", "known_error": "On metals of V to Ni other than oxides and halides in our tests, it told rightly whether a magnet has a net moment or is an antiferromagnet in 82 of 96, made strong magnets' net moments 14% too large on average, and gave moments to 13 of 22 that have no magnetic order."}, "notes": ["The moments are spins alone, and a site's is that within a sphere whose radius is about 0.4 of its atom's shortest bond.", "A label such as Mn1 counts that element's sites, in the structure's order.", "The values with spin–orbit coupling rest on a further run, with no atom moved and the spins started along c. All the others leave it out.", "r²SCAN can give a metal moments that are too large, or that the real one lacks, and can choose the wrong order.", "r²SCAN's large moments on Mn made several metals' volumes over 5% too large in our tests."], "caution": "Some of these results are doubtful; see the notes after them.", "values": {"magnetic_order": "antiferromagnetic", "kind_of_order_is_decided_in_this_method": true, "net_moment_μB_per_formula_unit": 0.0, "site_moments_μB": {"Mn1": [4.09, -4.09], "Mn2": [4.1, -4.1], "O": [0.08, -0.08]}, "with_spin_orbit": {"sizes_of_spin_moments_μB": {"Mn": 4.09}}, "without_it_on_the_same_k_points": {"sizes_of_spin_moments_μB": {"Mn": 4.1}}, "list_of_orders": [{"order": "the ground state's order (spins opposed in all of the Mn2–Mn2 pairs at 3.07 Å, none of the Mn1–Mn1 pairs at 4.34 Å and half of the Mn1–Mn2 pairs at 5.72 Å)", "energy_meV_per_magnetic_atom": -231}, {"order": "spins opposed in half of the Mn2–Mn2 pairs at 3.07 Å, all of the Mn1–Mn1 pairs at 4.34 Å and half of the Mn1–Mn2 pairs at 5.72 Å", "energy_meV_per_magnetic_atom": -187}, {"order": "spins opposed in half of the Mn2–Mn2 pairs at 3.07 Å, half of the Mn1–Mn1 pairs at 4.34 Å and 3/4 of the Mn1–Mn2 pairs at 5.72 Å", "energy_meV_per_magnetic_atom": -158}, {"order": "parallel spins", "energy_meV_per_magnetic_atom": 0}]}, "structure": {"cell": {"a": 4.338, "c": 20.978}, "sites": [["Ba", "4e", 0, 0, 0.4176], ["Mn", "2a", 0, 0, 0], ["Mn", "4d", 0, 0.5, 0.25], ["Sb", "4e", 0, 0, 0.1706], ["O", "4c", 0, 0.5, 0]], "relaxed_in": "r²SCAN", "starting_structure": "a calculated one from the Materials Project"}, "measured": ["The measured magnetic order is antiferromagnetic, in a G-type pattern in the MnSb₄ layers, at 6 K, by neutron diffraction, on a single crystal (Zhang et al., arXiv:1901.01320, 2019).", "The measured ordered moment of its Mn atoms is 3.62 μB, the larger of the two Mn sites' moments, at 6 K, by neutron diffraction, on a single crystal (Zhang et al., arXiv:1901.01320, 2019).", "A real order can be non-collinear, or repeat over a longer distance than any of the few arrangements that are calculated.", "An ordered moment that is measured by neutrons includes the orbital part, and in an antiferromagnet is lowered by zero-point fluctuations of the spins, while a calculated one is the spin within a sphere."], "ground_state": {"method": "r²SCAN", "program": "dft", "energy_above_hull_meV_per_atom": 7}, "notes_on_the_results": {"notes": ["By their coarse meshes of k-points, the list's energies can be several meV off.", "Spins are opposed in all of the Mn2–Mn2 pairs at 3.07 Å and in none of the Mn1–Mn1 pairs at 4.34 Å. The spins form alternating (100) layers, 2.2 Å apart. The pairs that O bridges at over 140° are Mn–O–Mn at 4.34 Å (180°), all parallel.", "This is the lowest state found from seven collinear starts. The list's distances and energies, per Mn, are from rougher runs with fewer k-points, on the structure relaxed from parallel spins. With the two compared states relaxed and with the full k-points, this state lies 239 meV per Mn below parallel spins. The list leaves out further states, from −144 up.", "In its magnetic order, a distortion shifts atoms by up to 0.01 Å, which is averaged out in the structure that is given.", "The ground state's bands, in r²SCAN, touch or overlap only slightly, and that functional can close a real gap."]}}